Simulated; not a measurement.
{"formula": "Ba3Rh2Zn4", "space_group": "C2/m", "property": "optical response and colour of a metal", "method": {"name": "r²SCAN", "program": "dft", "known_error": "In our tests on 21 metals, its reflectance near 633 nm missed the measured one by 4 percentage points in the median, but by 19 to 28 in copper, TiN and AuAl₂, and in an earlier test by 38 in VN."}, "notes": ["The spectrum is that of independent particles, without local fields or spin–orbit coupling. The free electrons' damping isn't calculated, but taken as 0.1 eV. The transitions between bands are smeared by 0.1 eV, and their lifetimes, which would smooth peaks and dips, are left out.", "A reflectance is a flat surface's at normal incidence, and the colour is that of its mirror reflection in daylight. They and ε are means over polarisations. The film is free-standing and has that mean ε, and the sunlight is AM1.5G. The sphere is far smaller than the wavelength, and a value for a range is a mean over photon energy.", "The lowest plasmon is taken as the first energy at which ε₁ rises through zero with an ε₂ under 2, or under 5 if that zero is sharp. The strongest peak of energy loss can lie far higher. Over 8 eV ε₁ often grazes zero, so the plasmon can be many eV wide, and another zero could have counted. Its energy hasn't been tested against measurement."], "structure": {"cell": {"a": 12.172, "b": 4.385, "c": 9.018, "beta": 99.08}, "sites": [["Ba", "2a", 0, 0, 0], ["Ba", "4i", 0.3286, 0, 0.345], ["Rh", "4i", 0.3873, 0, 0.7224], ["Zn", "4i", 0.0544, 0, 0.3761], ["Zn", "4i", 0.2808, 0, 0.9343]], "relaxed_in": "r²SCAN", "starting_structure": "a calculated one from the Alexandria database"}, "values": {"unscreened_plasma_energy_of_free_electrons_eV": 3.37, "least_unscreened_plasma_energy_over_polarisations_eV": 2.67, "polarisation_of_plasmon_and_onset": "in the direction in which the crystal conducts best", "lowest_plasmon_eV": 9.25, "interband_onset_eV": null, "reflectance_percent": {"450 nm": 57, "550 nm": 55, "633 nm": 54, "650 nm": 54}, "permittivity_at_633_nm": {"ε1": -2.7, "ε2": 18}, "interband_ε2": {"0.5 eV": 54, "0.75 eV": 32, "1 eV": 21, "1.25 eV": 18, "1.5 eV": 19, "2 eV": 17, "3 eV": 8.1, "5 eV": 2.3}, "plasmonic_quality_−ε1/ε2_at_633_nm": 0.15, "colour_CIELAB": {"L*": 79, "a*": 0, "b*": -1, "C*": 1}, "sunlight_absorbed_by_an_opaque_piece_percent": 43, "daylight_through_a_10_nm_film_percent": 28, "width_of_hyperbolic_range_eV": 0.0, "absorption_of_a_small_sphere_in_water_um2_per_um3": {"400 to 700 nm": 20, "700 to 1350 nm": 6.8}, "mean_interband_ε2_from_800_to_2500_nm": 26}, "ground_state": {"method": "r²SCAN", "program": "dft", "energy_above_hull_meV_per_atom": 77, "magnetic_order": "none"}, "notes_on_the_results": {"notes": ["The free electrons' plasma energy is 3.37 eV (3.9 at 37° from c, 3.4 along b and 2.7 at 46° from a). The plasmon is given for light polarised in the direction in which the crystal conducts best. That polarisation's ε₁ first rises through zero at 5.99 eV, but with an ε₂ of 2.4 that is too damped to count as a plasmon. With such a loss a zero counts only if its width is under a fifth of its energy, and this one's width is more than that energy. The lowest zero that is sharp, or has little loss, is the plasmon at 9.25 eV.", "Up to 8 eV, the mean ε₂ of the transitions between bands has a local peak of 3.6 at 5.4 eV. For light polarised in the direction in which the crystal conducts best, the ε₂ of the transitions between bands is already over 1 at 0.3 eV, the lowest energy that is looked at, so no onset is given. A clear window, in which it stays under 1 just above the plasmon, is looked for only where the plasmon lies under 5 eV.", "At 633 nm, by axis, ε is −8.1 + 21i along b, −2.2 + 18i at 34° from c and 2.1 + 14i at 43° from a. Depending on the polarisation, the reflectance runs from 46 to 63%, a contrast of 17 points.", "Between 0.5 and 5 eV, a small sphere of it in water absorbs with its most prominent peak at 4.48 eV, where its cross-section for each volume is 140 μm² per μm³ and ε is −2.8 + 2.2i for the polarisation that absorbs most. The sphere's plasmon needs ε₁ near −3.5 and a small ε₂.", "From 4.08 eV to 6.23 eV, ε₁ is negative for one polarisation and positive for another, and that is the widest of several such stretches. But to count as hyperbolic it has to be larger in size than ε₂ in both, and no such range is 0.05 eV wide. Within that stretch it comes nearest at 5.00 eV, where ε is −1.2 + 1.9i at 30° from c and 2.1 + 3.3i at 39° from a."]}, "run_times": {"this_property": ["r²SCAN single point with independent-particle optics (9 atoms, 240 k-points, 120-point k-mesh for the optics, 148 bands, k·p interpolation between the k-points): 2.7 min on 4 vCPUs (Intel Xeon)."]}}